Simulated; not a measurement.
{"film": "amorphous As₂Se₃", "guest": "W", "charge": "+1", "method": "Plane-wave PAW DFT in our DFT code, at Γ, in fixed periodic cells with one added atom of the guest. Many starts were proposed by a learned potential, and r²SCAN found every structure here, with a cutoff of 330 eV, coarse grids and a held total spin. Energies are single points at those structures, with a free spin and the program's search for lower electronic states, in r²SCAN, r²SCAN+rVV10 and PBEsol at 570 eV, and in HSE06 and DD-PBE0 at 510 eV. (The cutoffs are smooth, and the program's warnings quote their upper ends, 10% higher.) Another method may prefer another site, spin or path than r²SCAN's. DD-PBE0 is PBE0 with 1/ε∞ of exact exchange, here 0.13. A full shell with a wide gap was tested for a magnetic state only in r²SCAN. There is no spin–orbit coupling, and no thermal or zero-point term. A cell's highest filled and lowest empty Kohn–Sham levels are given where they lie at the guest, shifted for its images, which can put them outside the gap.", "cells": "The film is modelled by 6 periodic cells, with no surface, which were chosen from 10 for a low energy and a wide gap. First a learned NEP potential quenched them from the melt at a median rate of about 0.5 K/ps under 0.3 GPa, and the learned PET-MAD-S 1.6 annealed those. r²SCAN, in an earlier build of our DFT code, then aged each by keeping whichever of over 100 local disturbances lowered it, and r²SCAN+rVV10 relaxed it to zero stress. This record uses 2 of them.", "check_against_measurements": "r²SCAN's barriers of Ag⁺ and Au⁺ are 33% and 23% under tracers' 0.89 and 1.15 eV in bulk glass (Süptitz and Willert, phys. stat. sol. (a), 1975). In the method's main check, which it missed, singly charged ions' barriers in SiO₂ and As₂Se₃ were about a quarter too low.", "known_errors": "Cells' barriers scatter by a median 21% of their mean. A missed chain leaves a barrier too high, and a missed site too low. Searched twice as hard from another seed, 11 barriers under 2.8 eV moved by a mean of 7% (37% at worst). Higher ones are usually too high: 11 moved by a mean of 12% (39% at worst), mostly downwards. The RPA, at r²SCAN's structures, differed from 113 full shells' barriers by a mean of 4%, and VASP's r²SCAN from 14 barriers by 1%. In cells four times as large, 9 barriers at charge +1 moved by a mean of 1.4%, and 3 other saddles weren't found again. Real films have rarer and deeper traps, and other defects, than a few small cells do.", "film_alone": {"atoms_in_a_cell": {"As": 42, "Se": 63}, "density_g_per_cm3": 4.47, "r²SCAN_permittivity_at_Γ_as_a_median_of_three_cells": {"static": 10.57, "optical": 7.47}, "gap_at_Γ_eV": {"r²SCAN": 1.52, "r²SCAN+rVV10": 1.5, "PBEsol": 1.23, "HSE06": 2.0, "DD-PBE0": 2.0}, "flaws_summed_over_these_cells": {"As with 4 bonds": 1, "Se with 3 bonds": 2, "Se with 1 bonds": 1}}, "definitions": "A cell's barrier is the highest top on the lowest chain of hops found that takes the guest from its lowest site to a site at least 10 Å away, and counts from the lowest site. The search, in r²SCAN, pulled the guest from the low sites in many directions, ran elastic bands between some of them, converged the saddles that mattered, and relaxed to both sides of each. The other methods were run only at the first site and r²SCAN's one or two highest tops, so they can miss their own highest. It's that atom's own barrier, with no field and no other defect. The charge is the whole cell's, and the barrier has no correction for its images. The film's strain energy is that of its atoms as they stand, with the guest taken away, over the untouched film. Its lasting change compares the last site with the first, each emptied and relaxed. Two of the film's atoms count as bonded up to 0.33 Å over their covalent radii's sum, unless both are Si, Ge, B or P and they share two or more N, O or C neighbours. A bond is listed as broken or made only if their distance also changes by over 0.5 Å, and a metal's contacts with metals, Si or Ge aren't listed.", "this_charge's_mean_energy_over_the_stablest_at_mid-gap_eV": {"r²SCAN": 0.7, "HSE06": 0.57}, "mean_barrier_eV": {"r²SCAN": 2.24, "r²SCAN+rVV10": 2.23, "PBEsol": 2.22, "HSE06": 2.55, "DD-PBE0": 2.36}, "methods_spread_percent_of_r²SCAN's": 15, "methods_agree_on_the_cells'_order": true, "rates": {"about": "log₁₀ of the rate a second of such a move, from each method's mean barrier, with an assumed prefactor of 10¹³ a second, no field, and the film and the charge unchanged. An error of 0.2 eV is 1.5 powers of ten at 400 °C.", "100 °C": {"r²SCAN": -17.3, "r²SCAN+rVV10": -17.1, "PBEsol": -17.0, "HSE06": -21.4, "DD-PBE0": -18.9, "r²SCAN's_slowest_and_fastest_cells": [-21.1, -13.5]}, "400 °C": {"r²SCAN": -3.8, "r²SCAN+rVV10": -3.7, "PBEsol": -3.6, "HSE06": -6.1, "DD-PBE0": -4.7, "r²SCAN's_slowest_and_fastest_cells": [-5.9, -1.7]}}, "by_cell": {"cell 1": {"search": "212 pulls (80 of them drawing together atoms of the film that had lost a bond) and 13 bands met 237 sites and 12 converged saddles, in 14,433 force calls, of which the last 4,277 gained little or nothing.", "barrier_eV": {"r²SCAN": 2.53, "r²SCAN+rVV10": 2.51, "PBEsol": 2.29, "HSE06": 2.76, "DD-PBE0": 2.58}, "r²SCAN": {"lowest_site": {"film's_bonds_changed": {"broken": {"As–Se": 2, "Se–Se": 1}}, "neighbours_Å": "Se 2.37, Se 2.44, Se 2.47, Se 2.49, As 2.59, As 2.65", "guest's_Bader_charge_e": 1.31, "cell's_moment_μB": 1.0, "guest's_Hirshfeld_moment_μB": 0.01, "film's_strain_energy_eV": 3.74, "atoms_within_3.6_Å_of_the_guest_xyz": "Se -1.36 1.56 -1.16; Se 1.84 -0.83 -1.39; Se -1.71 -0.98 1.50; Se 1.48 0.29 1.98; As -0.09 -2.16 -1.43; As 1.92 1.82 0.20; As -3.12 0.17 -0.06"}, "highest_top": {"distance_from_the_lowest_site_Å": 4.2, "film's_bonds_changed_since_then": {"broken": {"As–Se": 1}, "made": {"As–Se": 2}}, "neighbours_Å": "Se 2.33, Se 2.41, Se 2.51, Se 2.53, As 2.54", "guest's_Bader_charge_e": 1.21, "cell's_moment_μB": 1.0, "guest's_Hirshfeld_moment_μB": 0.27, "film's_strain_energy_eV": 3.42, "atoms_within_3.6_Å_of_the_guest_xyz": "Se 1.61 0.61 1.56; Se -0.78 2.11 -0.88; Se 0.29 -2.49 0.01; Se -2.14 0.37 1.30; As 1.48 -0.15 -2.06; As 2.14 -1.85 1.61"}, "hops": [{"top_eV": 1.91, "top_is": "the highest point of a pull or a band, as no saddle converged", "neighbours_at_the_top_Å": "Se 2.41, Se 2.42, Se 2.49, Se 2.61, As 2.74, Se 3.10", "next_site_eV": 0.35, "neighbours_there_Å": "Se 2.38, Se 2.47, Se 2.47, Se 2.50, As 2.55, Se 3.21", "guest_moves_Å": 0.4, "film's_largest_move_Å": 1.4, "lesser_sites_passed": 3}, {"top_eV": 2.53, "top_is": "the highest point of a pull or a band, as no saddle converged", "neighbours_at_the_top_Å": "Se 2.33, Se 2.41, Se 2.51, Se 2.53, As 2.54", "next_site_eV": 1.0, "neighbours_there_Å": "Se 2.26, As 2.55, Se 2.57, As 2.65, Se 2.66, Se 2.69, Se 2.72", "guest_moves_Å": 4.9, "film's_largest_move_Å": 1.6, "lesser_sites_passed": 2}, {"top_eV": 1.99, "neighbours_at_the_top_Å": "Se 2.26, Se 2.41, As 2.60, Se 2.64, As 2.71", "next_site_eV": 0.91, "neighbours_there_Å": "Se 2.46, Se 2.53, Se 2.57, Se 2.59, As 2.64, As 2.68, Se 2.87", "guest_moves_Å": 2.7, "film's_largest_move_Å": 2.2, "lesser_sites_passed": 2}, {"top_eV": 1.74, "top_is": "the highest point of a pull or a band, as no saddle converged", "neighbours_at_the_top_Å": "Se 2.50, Se 2.54, Se 2.55, Se 2.59, As 2.60, Se 2.66, As 2.67", "next_site_eV": 0.74, "neighbours_there_Å": "Se 2.41, Se 2.50, Se 2.54, Se 2.54, As 2.60, Se 2.62, As 2.98", "guest_moves_Å": 2.3, "film's_largest_move_Å": 2.7, "lesser_sites_passed": 5}, {"top_eV": 1.41, "top_is": "the highest point of a pull or a band, as no saddle converged", "neighbours_at_the_top_Å": "Se 2.48, Se 2.50, Se 2.54, Se 2.55, Se 2.61, As 2.63, As 2.87", "next_site_eV": 0.76, "neighbours_there_Å": "Se 2.40, Se 2.49, Se 2.49, Se 2.50, Se 2.50, As 2.65, As 3.02", "guest_moves_Å": 0.3, "film's_largest_move_Å": 1.3, "lesser_sites_passed": 1}, {"top_eV": 1.31, "neighbours_at_the_top_Å": "Se 2.46, Se 2.48, Se 2.50, As 2.58, Se 2.66, Se 2.72", "next_site_eV": 0.85, "neighbours_there_Å": "Se 2.46, Se 2.50, Se 2.60, As 2.60, Se 2.61, Se 2.65, Se 2.91", "guest_moves_Å": 1.3, "film's_largest_move_Å": 1.3}], "film's_bonds_changed_at_the_end": {"broken": {"As–Se": 13, "Se–Se": 1}, "made": {"As–Se": 13, "Se–Se": 1}}, "lasting_change_in_the_film_eV": 1.31}}, "cell 2": {"search": "274 pulls (109 of them drawing together atoms of the film that had lost a bond) and 13 bands met 259 sites and 17 converged saddles, in 17,837 force calls, of which the last 5,622 gained little or nothing.", "barrier_eV": {"r²SCAN": 1.96, "r²SCAN+rVV10": 1.94, "PBEsol": 2.14, "HSE06": 2.33, "DD-PBE0": 2.13}, "r²SCAN": {"lowest_site": {"film's_bonds_changed": {"broken": {"As–Se": 8, "Se–Se": 1}, "made": {"As–Se": 6, "As–As": 1}}, "neighbours_Å": "Se 2.25, Se 2.47, Se 2.51, Se 2.61, Se 2.63, Se 2.88", "guest's_Bader_charge_e": 1.43, "cell's_moment_μB": 1.0, "guest's_Hirshfeld_moment_μB": 0.65, "highest_filled_level": {"over_the_film's_valence_edge_eV": 0.17, "share_on_the_guest": 0.32}, "film's_strain_energy_eV": 3.92, "atoms_within_3.6_Å_of_the_guest_xyz": "Se 1.31 -1.56 -0.97; Se 0.99 2.22 -0.44; Se 0.65 -0.36 2.40; Se -1.42 0.90 -2.00; Se -2.02 -1.64 0.39; Se -1.89 1.66 1.41; As 0.03 1.92 2.94; As -2.43 -0.43 2.55"}, "highest_top": {"distance_from_the_lowest_site_Å": 5.8, "film's_bonds_changed_since_then": {"broken": {"As–Se": 6}, "made": {"As–Se": 5}}, "neighbours_Å": "Se 2.29, Se 2.47, Se 2.52, Se 2.57, As 2.66, Se 2.68, As 2.91", "guest's_Bader_charge_e": 1.39, "cell's_moment_μB": 1.0, "guest's_Hirshfeld_moment_μB": 0.1, "film's_strain_energy_eV": 4.93, "atoms_within_3.6_Å_of_the_guest_xyz": "Se 2.23 -0.50 0.17; Se -0.40 0.91 -2.26; Se -1.11 -2.13 -0.74; Se 0.15 1.79 1.84; As -1.60 -0.46 2.07; Se -2.38 1.13 0.47; As -2.38 -0.35 -1.63; Se 1.13 -2.67 1.85"}, "hops": [{"top_eV": 1.38, "neighbours_at_the_top_Å": "Se 2.30, Se 2.37, Se 2.48, Se 2.69, Se 2.71, Se 3.07, As 3.09", "next_site_eV": 0.43, "neighbours_there_Å": "Se 2.23, Se 2.45, Se 2.50, Se 2.53, Se 2.63, As 3.09", "guest_moves_Å": 3.5, "film's_largest_move_Å": 3.8, "lesser_sites_passed": 3}, {"top_eV": 1.96, "neighbours_at_the_top_Å": "Se 2.29, Se 2.47, Se 2.52, Se 2.57, As 2.66, Se 2.68, As 2.91", "next_site_eV": 1.11, "neighbours_there_Å": "Se 2.25, Se 2.58, Se 2.59, Se 2.61, As 2.62, Se 2.68, Se 2.68, As 3.13", "guest_moves_Å": 1.9, "film's_largest_move_Å": 1.7, "lesser_sites_passed": 7}, {"top_eV": 1.85, "top_is": "the highest point of a pull or a band, as no saddle converged", "neighbours_at_the_top_Å": "Se 2.24, Se 2.54, Se 2.56, Se 2.60, As 2.81, Se 2.87, Se 2.98, As 3.15", "next_site_eV": 0.56, "neighbours_there_Å": "Se 2.26, Se 2.44, Se 2.48, Se 2.48, Se 2.60", "guest_moves_Å": 1.1, "film's_largest_move_Å": 1.7, "lesser_sites_passed": 1}, {"top_eV": 1.65, "top_is": "the highest point of a pull or a band, as no saddle converged", "neighbours_at_the_top_Å": "Se 2.42, Se 2.46, Se 2.48, Se 2.54, Se 2.62", "next_site_eV": 0.29, "neighbours_there_Å": "Se 2.45, Se 2.47, Se 2.52, Se 2.57, Se 2.64, Se 2.66", "guest_moves_Å": 1.1, "film's_largest_move_Å": 2.7, "lesser_sites_passed": 2}, {"top_eV": 1.9, "top_is": "the highest point of a pull or a band, as no saddle converged", "neighbours_at_the_top_Å": "Se 2.31, Se 2.47, Se 2.52, Se 2.59, As 2.59, Se 3.20", "next_site_eV": 0.74, "neighbours_there_Å": "Se 2.32, Se 2.41, Se 2.43, Se 2.52, As 2.58", "guest_moves_Å": 1.7, "film's_largest_move_Å": 1.9, "lesser_sites_passed": 3}, {"top_eV": 1.43, "neighbours_at_the_top_Å": "Se 2.43, Se 2.43, Se 2.52, Se 2.53, Se 2.59, As 2.60", "next_site_eV": 0.92, "neighbours_there_Å": "Se 2.41, Se 2.42, Se 2.43, Se 2.54, As 2.73, Se 2.85", "guest_moves_Å": 2.1, "film's_largest_move_Å": 1.5, "lesser_sites_passed": 2}], "film's_bonds_changed_at_the_end": {"broken": {"As–Se": 11}, "made": {"As–Se": 10, "Se–Se": 1}}, "lasting_change_in_the_film_eV": 0.06}}}, "doubts": ["Some of these results are doubtful; see the notes after them."], "notes_on_the_results": {"doubts": ["At the lowest site in cell 1, in r²SCAN, r²SCAN+rVV10, PBEsol, HSE06 and DD-PBE0, a hole lies in the film, or in a new bond between its anions.", "At the highest top in cell 1, in HSE06 and DD-PBE0, a hole lies in the film, or in a new bond between its anions.", "The highest top in cell 1 is the highest point of a pull or a band, as no saddle converged, so it's rough.", "At the lowest site in cell 1, the guest binds to or undoes a flaw of the cell's own (As with 4 bonds), which may hold some of the charge, and may be rarer in a real film.", "In cell 1 the guest leaves the film damaged, so a lower way probably exists, which may be a collective one.", "At the highest top in cell 2, in PBEsol, a hole lies in the film, or in a new bond between its anions.", "At the highest top in cell 2, in r²SCAN, r²SCAN+rVV10, HSE06 and DD-PBE0, much of the spin lies in the film, away from the guest.", "At the lowest site in cell 2, the guest binds to or undoes a flaw of the cell's own (Se with 1 bonds), which may hold some of the charge, and may be rarer in a real film."]}, "run_times": ["further relaxations at one charge, in r²SCAN at the searches' cutoff, in our DFT code, 2 runs (106 atoms): 258 to 280 s each on one H100.", "a stretch of the search for hops, in r²SCAN at the searches' cutoff, in our DFT code, 4 runs (106 atoms): 739 to 3,228 s each on one H100.", "searches for saddles and their ends with a learned potential, and not DFT, 4 runs (106 atoms): 627 to 925 s each on one shared H100.", "single points in r²SCAN, with the search for lower states, in our DFT code, 8 runs (105 to 106 atoms): 248 to 2,412 s each on 8 vCPUs (AMD EPYC 9755).", "single points in r²SCAN, then r²SCAN+rVV10, then PBEsol, with the search for lower states, in our DFT code, 5 runs (106 atoms): 745 to 1,881 s each on 8 vCPUs (AMD EPYC 9755).", "single points in HSE06, then DD-PBE0, with the search for lower states, in our DFT code, 5 runs (106 atoms): 52 to 85 s each on one H100.", "relaxations of the film with the guest taken out, in r²SCAN at the searches' cutoff, in our DFT code, 2 runs (105 atoms): 530 to 765 s each on 4 vCPUs (AMD EPYC 9755)."]}